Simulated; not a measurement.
{"formula": "Ti2Nb3Sn2", "space_group": "C2/m", "property": "orbital make-up of the electronic states", "method": {"name": "r²SCAN, with Löwdin's projections of the states", "program": "our DFT code", "known_error": "In our tests on 61 crystals, our DFT code and VASP agreed within 0.05 eV on a centre and 1 point on a share nine times in ten, but another choice of orbitals often changes a share by 10 to 60% of itself, and typically moves a centre by 0.1 eV, or by 0.3 for an early metal's d and 0.7 for a metal's p."}, "notes": ["Our DFT code projects the states on free atoms' orbitals, made orthogonal by Löwdin's method, and our own script averages over energy, so counts and shares are approximate.", "A shell's centre is the mean energy of the middle 80% of its filled states, over all its element's atoms, and its marks are the means around their 10% and 90% points. Its count includes its share of the bonds, so a formally empty shell has one too.", "Energies are from the Fermi level, and states are counted down to −17 eV. A shell may have gaps between its marks, so its centre is a mean and needn't be a level. Weight in a distant band can pull a mark far out, and the centre too.", "Densities of states are of both spins, and are converged to about 5%, except beside narrow peaks and in dips. Those at the Fermi level are averaged over about 0.1 eV, so beside a steep edge they take in its tail.", "The rest of the states lies in shells that aren't named, such as most elements' outer s, or in no orbital, as between the atoms. Most metals' empty p shells aren't projected on, so their neighbours' counts and shares take in part of that weight.", "These states are calculated without spin–orbit coupling, which would split Sn 5p."], "values": {"filled_shells": {"Ti 3d": {"electrons_per_atom": 2.9, "centre_eV": -1.34, "lower_mark_eV": -3.7, "upper_mark_eV": -0.3}, "Nb 4d": {"electrons_per_atom": 4.3, "centre_eV": -1.87, "lower_mark_eV": -4.2, "upper_mark_eV": -0.5}, "Sn 5s": {"electrons_per_atom": 1.3, "centre_eV": -8.21, "lower_mark_eV": -9.5, "upper_mark_eV": -4.7}, "Sn 5p": {"electrons_per_atom": 2.9, "centre_eV": -3.2, "lower_mark_eV": -5.2, "upper_mark_eV": -1.1}}, "states_at_the_fermi_level_per_eV_per_atom": 0.77, "mean_states_per_eV_per_atom_in_ranges_from_the_fermi_level": {"−1.5 to 0 eV": 1.07, "−0.3 to 0 eV": 0.82, "0 to 0.3 eV": 0.8, "0 to 1.5 eV": 0.79}, "shares_at_the_fermi_level_percent": {"Ti 3d": 44, "Nb 4d": 41, "Sn 5p": 6, "Sn 5s": 1, "the rest": 8}, "states_at_the_fermi_level_per_eV_per_atom_of_its_element": {"Ti 3d": 1.18, "Nb 4d": 0.74, "Sn 5s": 0.02, "Sn 5p": 0.16}}, "structure": {"cell": {"a": 10.036, "b": 3.566, "c": 7.324, "beta": 95.54}, "sites": [["Ti", "4i", 0.1441, 0, 0.4222], ["Nb", "2a", 0, 0, 0], ["Nb", "4i", 0.3004, 0, 0.8653], ["Sn", "4i", 0.4169, 0, 0.2817]], "relaxed_in": "r²SCAN", "starting_structure": "a calculated one from the Alexandria database"}, "ground_state": {"method": "r²SCAN", "program": "our DFT code", "energy_above_hull_meV_per_atom": 65, "magnetic_order": "none"}, "notes_on_the_results": {"notes": ["Within 1.5 eV of the Fermi level the density of states, per eV and atom and averaged over about 0.1 eV, is highest (1.45) at −0.95 eV. It stays above half of that from −2.08 to +0.38 eV, which reaches beyond those 1.5 eV. Within 1.5 eV of the Fermi level it is lowest (0.60) at +0.45 eV."]}, "run_times": {"this_property": ["Our DFT code, r²SCAN single point with density of states (7 atoms, 605 k-points, 3,600-point k-mesh for the density of states): 38 s on 16 vCPUs (AMD EPYC)."]}}